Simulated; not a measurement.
{"formula": "HfZrCSb", "space_group": "P6_3mc", "property": "Bader charges", "method": {"name": "r²SCAN, with Bader's analysis of the density", "program": "our DFT code", "known_error": "In our tests on over 100 crystals, our DFT code's and VASP's mean charges of an element differed by 0.01 e in the median, and by about 0.3 e at most, in perchlorates, where our DFT code's match a calculation with all the electrons."}, "notes": ["A Bader charge is not an oxidation state: in a salt it's usually smaller, and in an alloy it also counts how the atoms share the space.", "Our own script averages the atoms' charges, and gives any maximum of the density on a bond between two like atoms of a non-metal or metalloid to those atoms.", "Electrons between the atoms, as in an electride, count as an atom's unless the density has a maximum there.", "The values leave out spin–orbit coupling."], "structure": {"cell": {"a": 3.438, "c": 13.824}, "sites": [["Hf", "2b", "1/3", "2/3", 0], ["Zr", "2b", "1/3", "2/3", 0.3253], ["C", "2a", 0, 0, 0.4161], ["Sb", "2b", "1/3", "2/3", 0.6614]], "relaxed_in": "r²SCAN", "starting_structure": "a calculated one from the Open Quantum Materials Database"}, "values": {"mean_charges_e": {"Hf": 1.71, "Zr": 1.63, "C": -2.24, "Sb": -1.1}, "mean_basin_volumes_Å3": {"Hf": 13.4, "Zr": 13.8, "C": 15.2, "Sb": 28.3}}, "ground_state": {"method": "r²SCAN", "program": "our DFT code", "energy_above_hull_meV_per_atom": 81, "magnetic_order": "none"}, "run_times": {"this_property": ["Our DFT code, r²SCAN single point with Bader charges (8 atoms, 784 k-points): 31 s on 4 vCPUs (Intel Xeon)."]}}